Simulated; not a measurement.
{"formula": "La3CuAl3", "space_group": "C2/m", "property": "relaxed structure and formation energy", "method": {"name": "r²SCAN", "program": "dft", "known_error": "On alloys and other crystals with few anions or none in our tests, it missed measured formation enthalpies by 0.05 eV per atom and volumes by 1.5% on average. Its competing phases and elements may have used any of our builds. Put on one zero, their energies agreed within 0.13 meV per atom in nine of ten, but about one magnetic run in fifty ended in another state."}, "notes": ["A learned potential took the relaxation's first steps, and DFT finished it. No distortion of lower symmetry was looked for, except any that an order of spins or orbitals brings, so the crystal may be unstable against one.", "The hull is built from a list of measured and predicted phases of these elements, in the same method. Most of those were relaxed by a learned potential and then loosely by DFT, which in a few left the potential's cell as it was.", "In our tests the cohesive energies of 22 transition metals missed by 0.4 eV per atom on average, and a compound carries its elements' errors in proportion.", "The states at the Fermi level are averaged over about 0.1 eV.", "A label such as La1 counts that element's sites, in the structure's order.", "The formation energy is relative to double hcp La, fcc Cu and fcc Al.", "Our list of phases has no other structure of this formula, so none was compared."], "structure": {"cell": {"a": 10.819, "b": 4.751, "c": 13.74, "beta": 101}, "sites": [["La", "4i", 0.0112, 0, 0.2542], ["La", "4i", 0.1777, 0, 0.5551], ["La", "4i", 0.3612, 0, 0.8682], ["Cu", "4i", 0.3326, 0, 0.0947], ["Al", "4i", 0.1146, 0, 0.9726], ["Al", "4i", 0.3111, 0, 0.2742], ["Al", "4i", 0.4832, 0, 0.5921]], "relaxed_in": "r²SCAN", "before_relaxation": {"source": "a calculated one from the Alexandria database", "space_group": "C2/m", "cell": {"a": 10.905, "b": 4.731, "c": 13.902, "beta": 102.73}, "sites": [["La", "4i", 0.0126, 0, 0.2574], ["La", "4i", 0.1766, 0, 0.5589], ["La", "4i", 0.3593, 0, 0.8692], ["Cu", "4i", 0.3351, 0, 0.0943], ["Al", "4i", 0.112, 0, 0.9709], ["Al", "4i", 0.3108, 0, 0.2721], ["Al", "4i", 0.4803, 0, 0.5904]]}}, "values": {"formation_energy_eV_per_atom": -0.375, "energy_above_hull_meV_per_atom": 57, "cohesive_energy_eV_per_atom": 4.16, "band_gap_eV": 0.0, "states_at_fermi_level_per_eV_per_atom": 0.65, "unenhanced_sommerfeld_coefficient_mJ_per_K2_per_mol_of_atoms": 1.53, "density_g_per_cm3": 5.38, "volume_Å3_per_atom": 24.76, "magnetic_order": "none", "dimensions_of_bonding": 3, "is_polar": false, "nearest_neighbours_Å": {"Cu–Al": 2.52, "Al–Al": 2.6, "La–Al": 3.15, "La–Cu": 3.19}, "neighbours": {"La1": "6 Al at 3.15 to 3.26 Å, 3 La (2 at 3.36 and 1 at 3.62 Å) and 2 Cu at 3.54 Å", "La2": "7 Al at 3.25 to 3.38 Å and 4 La (2 at 3.36, 1 at 3.62 and 1 at 3.85 Å)", "La3": "4 Cu (1 at 3.19, 1 at 3.25 and 2 at 3.27 Å), 7 Al at 3.21 to 3.70 Å and 2 La at 3.36 Å", "Cu": "4 Al (1 at 2.52, 1 at 2.62 and 2 at 2.65 Å) and 6 La at 3.19 to 3.54 Å", "Al1": "3 Cu (1 at 2.62 and 2 at 2.65 Å), 1 Al at 2.73 Å and 6 La (4 at 3.15 to 3.26 and 2 at 3.70 Å)", "Al2": "1 Cu at 2.52 Å, 1 Al at 2.60 Å (Cu–Al–Al 118°) and 7 La at 3.20 to 3.40 Å", "Al3": "2 Al at 2.60 and 2.63 Å (115° apart) and 7 La at 3.17 to 3.38 Å"}, "shortest_distances_of_other_pairs_Å": {"Cu–Cu": 3.72}, "lowest_mixture_of_other_formulas": [{"formula": "LaAl", "space_group": "Cmcm", "share_of_atoms": 0.571, "formation_energy_eV_per_atom": -0.466, "structure_is_from": "the Materials Project"}, {"formula": "LaCuAl", "space_group": "Pnma", "share_of_atoms": 0.429, "formation_energy_eV_per_atom": -0.386, "structure_is_by_analogy": true}], "energy_above_that_mixture_meV_per_atom": 57}, "notes_on_the_results": {"notes": ["No lower state came from starting with parallel or opposed spins."]}, "run_times": {"relaxation_and_ground_state": ["The learned potential PET-MAD, first guess at the structure, which DFT may not use (14 atoms): 10 s on 4 vCPUs (Intel Xeon).", "r²SCAN single point (14 atoms, 36 k-points, spin-polarised): 67 s on 4 vCPUs (AMD EPYC).", "r²SCAN single point, 10 runs (14 atoms): from 7 s (120 k-points, light settings) to 24 s (120 k-points, spin-polarised, light settings) on 16 vCPUs (AMD EPYC), summing to 2.4 min.", "r²SCAN relaxation, 2 runs (14 atoms, 120 k-points): 17 s (5 steps) and 22 s (7 steps) on 16 vCPUs (AMD EPYC).", "r²SCAN single point with band energies (14 atoms, 144 k-points, bands at 232 k-points): 29 s on 16 vCPUs (AMD EPYC).", "Together these used 62 vCPU-minutes."]}}